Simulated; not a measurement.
{"formula": "Sc3Zn2Si3", "space_group": "Cmcm", "property": "optical response and colour of a metal", "method": {"name": "r²SCAN", "program": "dft", "known_error": "In our tests on 21 metals, its reflectance near 633 nm missed the measured one by 4 percentage points in the median, but by 19 to 28 in copper, TiN and AuAl₂, and in an earlier test by 38 in VN."}, "notes": ["The spectrum is that of independent particles, without local fields or spin–orbit coupling. The free electrons' damping isn't calculated, but taken as 0.1 eV. The transitions between bands are smeared by 0.1 eV, and their lifetimes, which would smooth peaks and dips, are left out.", "A reflectance is a flat surface's at normal incidence, and the colour is that of its mirror reflection in daylight. They and ε are means over polarisations. The film is free-standing and has that mean ε, and the sunlight is AM1.5G. The sphere is far smaller than the wavelength, and a value for a range is a mean over photon energy. The dip is the lowest clear local minimum from 390 to 750 nm, and its place is only rough.", "The lowest plasmon is taken as the first energy at which ε₁ rises through zero with an ε₂ under 2, or under 5 if that zero is sharp. The strongest peak of energy loss can lie far higher. Over 8 eV ε₁ often grazes zero, so the plasmon can be many eV wide, and another zero could have counted. Its energy hasn't been tested against measurement."], "values": {"unscreened_plasma_energy_of_free_electrons_eV": 2.79, "least_unscreened_plasma_energy_over_polarisations_eV": 2.65, "polarisation_of_plasmon_and_onset": "along b", "lowest_plasmon_eV": 15.89, "interband_onset_eV": null, "reflectance_percent": {"450 nm": 49, "550 nm": 52, "633 nm": 48, "650 nm": 47}, "permittivity_at_633_nm": {"ε1": 6.7, "ε2": 18}, "dip_in_reflectance": {"wavelength_nm": 660, "reflectance_percent": 47}, "interband_ε2": {"0.5 eV": 63, "0.75 eV": 42, "1 eV": 33, "1.25 eV": 20, "1.5 eV": 17, "2 eV": 19, "3 eV": 15, "5 eV": 11}, "colour_CIELAB": {"L*": 76, "a*": -3, "b*": 1, "C*": 3}, "sunlight_absorbed_by_an_opaque_piece_percent": 46, "daylight_through_a_10_nm_film_percent": 23, "width_of_hyperbolic_range_eV": 0.0, "absorption_of_a_small_sphere_in_water_um2_per_um3": {"400 to 700 nm": 13, "700 to 1350 nm": 6.3}, "mean_interband_ε2_from_800_to_2500_nm": 32}, "structure": {"cell": {"a": 3.994, "b": 10.151, "c": 13.366}, "sites": [["Sc", "4c", 0, 0.141, 0.25], ["Sc", "8f", 0, 0.429, 0.1162], ["Zn", "8f", 0, 0.2804, 0.5982], ["Si", "4c", 0, 0.859, 0.25], ["Si", "8f", 0, 0.1051, 0.042]], "relaxed_in": "r²SCAN", "starting_structure": "a calculated one from the Alexandria database"}, "ground_state": {"method": "r²SCAN", "program": "dft", "energy_above_hull_meV_per_atom": 56, "magnetic_order": "none"}, "notes_on_the_results": {"notes": ["The free electrons' plasma energy is 2.79 eV (2.7 along a, 3.0 along b and 2.6 along c). The plasmon is given for light polarised along b, where the crystal conducts best. That polarisation's ε₁ first rises through zero at 0.63 eV, but with an ε₂ of 44 that is too damped to count as a plasmon. The lowest zero that is sharp, or has little loss, is the plasmon at 15.89 eV.", "For light polarised along b, the ε₂ of the transitions between bands is already over 1 at 0.3 eV, the lowest energy that is looked at, so no onset is given. A clear window, in which it stays under 1 just above the plasmon, is looked for only where the plasmon lies under 5 eV.", "At 633 nm, depending on the polarisation, it reflects 44% along a, 53% along b and 47% along c, a contrast of 9 points.", "The absorption of a small sphere of it in water has no strong, clear peak between 0.5 and 5 eV, but rises to 49 μm² per μm³ by 5 eV. The sphere's plasmon needs ε₁ near −3.5 and a small ε₂.", "From 2.30 eV to 4.23 eV, ε₁ is negative for one polarisation and positive for another, and that is the widest of several such stretches. But to count as hyperbolic it has to be larger in size than ε₂ in both, and no such range is 0.05 eV wide. Within that stretch it comes nearest at 2.48 eV, where ε is 7.4 + 19i along a, −3.9 + 19i along b and 2.0 + 15i along c."]}, "run_times": {"this_property": ["r²SCAN single point with independent-particle optics (16 atoms, 288 k-points, 144-point k-mesh for the optics, 181 bands, k·p interpolation between the k-points): 59 s on 16 vCPUs (AMD EPYC)."]}}